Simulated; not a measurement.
{"formula": "MnIn2CrO6", "space_group": "P1", "property": "band gap and magnetic moments under pressure", "method": {"name": "r²SCAN+U (U = 1.7 eV on Mn and 1 eV on Cr), from cells of slightly less and more volume with the shape and atoms relaxed, at 0 K", "program": "dft", "known_error": "In our tests of r²SCAN on nine mostly stiff crystals without moments, the gap's dE/d ln V was on average 1.0 eV from the measured one and its dE/dP 7 meV per GPa, though a soft crystal's error per GPa can be many times that, and those tests say nothing of a magnet's slopes."}, "notes": ["The remaining notes are on the crystal's structure and ground state.", "In our tests on oxides, the gap in r²SCAN with a U missed measured ones by 0.5 eV on average, and was about as often too wide as too narrow.", "r²SCAN+U can choose the wrong magnetic order, or give one to a crystal that really has none."], "caution": "Some of these results are doubtful; see the notes after them.", "structure": {"cell": {"a": 5.188, "b": 5.301, "c": 5.442, "alpha": 62.46, "beta": 89.96, "gamma": 61.66}, "sites": [["Mn", "1a", 0, 0, 0], ["In", "1a", 0.2142, 0.5642, 0.6415], ["In", "1a", 0.721, 0.5556, 0.1481], ["Cr", "1a", 0.5043, 0.9905, 0.5088], ["O", "1a", 0.1333, 0.0825, 0.2853], ["O", "1a", 0.28, 0.0823, 0.7935], ["O", "1a", 0.3966, 0.4561, 0.3122], ["O", "1a", 0.6198, 0.5124, 0.7822], ["O", "1a", 0.7875, 0.8368, 0.2892], ["O", "1a", 0.881, 0.8354, 0.7958]], "relaxed_in": "r²SCAN+U (U = 1.7 eV on Mn and 1 eV on Cr)", "starting_structure": "a calculated one from the Alexandria database"}, "values": {"gap_slope_with_pressure_meV_per_GPa": -5.4, "gap_slope_with_log_volume_eV": 0.94, "least_direct_gap_slope_with_log_volume_eV": -0.2, "log_moment_slope_with_log_volume": 0.31, "hydrostatic_bulk_modulus_GPa": 174}, "ground_state": {"method": "r²SCAN+U", "program": "dft", "energy_above_hull_meV_per_atom": 63, "band_gap_eV": 1.15, "magnetic_order": "antiferromagnetic"}, "notes_on_the_results": {"notes": ["With 2% less and more volume (steps of 0.02 in ln V), and the shape and atoms relaxed, in the same magnetic order, the pressure changes by +3.64 and −3.34 GPa, which is a bulk modulus of 174 GPa. Each 1% of volume changes a by 0.20%, b by 0.25% and c by 0.38%, and the angles too.", "The r²SCAN+U gap changes by −20 meV when squeezed and by +17 meV when stretched, so dE/d ln V is 0.94 eV and dE/dP is −5.4 meV per GPa.", "The least direct gap changes by +3 meV when squeezed and by −5 meV when stretched, so its dE/d ln V is −0.20 eV and its dE/dP is 1.1 meV per GPa.", "The integral of the spin density's size, which is 0.73 μB per atom, changes by −0.60% when squeezed and by +0.63% when stretched, so d ln m/d ln V is 0.31.", "A slope of under 1 eV in the volume is within the method's error, so even its sign is unsure."]}, "run_times": {"this_property": ["r²SCAN+U relaxation in a fixed cell, 9 runs (20 atoms, 168 k-points, spin-polarised): from 35 s (2 steps) to 95 s (6 steps) on 16 vCPUs (AMD EPYC), summing to 11 min.", "r²SCAN+U single point with band energies, 3 runs (20 atoms, 168 k-points, bands at 95 k-points, spin-polarised): 40 to 63 s each on 16 vCPUs (AMD EPYC), summing to 2.5 min.", "Together these used 3.5 vCPU-hours."]}}